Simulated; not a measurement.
{"formula": "AgPd(SO4)2", "space_group": "C2/m", "property": "electric field gradients and quadrupole couplings", "method": {"name": "r²SCAN", "program": "dft", "known_error": "In our tests on 74 crystals, none a known magnet or with a U, 83 quadrupole couplings lay typically 10% from the measured ones, but small ones can be far off, and in four salts with nearly degenerate d orbitals Fe's Mössbauer splittings were mostly 1.6 to 3 times too large."}, "notes": ["The gradients are for atoms at rest. Vzz is the tensor's principal value of largest size. A coupling is the size of eQVzz/h, for the isotope's tabulated quadrupole moment Q (Stone, IAEA, INDC(NDS)-0833, 2021). A site's number counts its element's sites in the structure's order.", "The gradients are those of the magnetic state, whose order, uneven filling of the orbitals or slight distortion can give a site a gradient or an asymmetry that the structure's symmetry forbids. Where it makes a site's atoms differ, the largest is given. An NQR line leaves out the hyperfine field of that order, which would split it.", "The remaining notes are on the crystal's structure and ground state.", "r²SCAN can choose the wrong magnetic order, or give one to a crystal that really has none."], "caution": "Some of these results are doubtful; see the notes after them.", "values": {"sites": {"Ag": {"Vzz_1e21_V_per_m2": 3.9, "asymmetry": 0.55}, "Pd": {"Vzz_1e21_V_per_m2": null}, "S": {"Vzz_1e21_V_per_m2": -2.99, "asymmetry": 0.56, "isotope": "33S", "quadrupole_coupling_size_MHz": 5.01, "highest_NQR_line_MHz": 2.63}, "O1": {"Vzz_1e21_V_per_m2": 13.7, "asymmetry": 0.36, "Vzz_axis": "towards a neighbouring S", "isotope": "17O", "quadrupole_coupling_size_MHz": 8.46, "highest_NQR_line_MHz": 2.48}, "O2": {"Vzz_1e21_V_per_m2": 12.9, "asymmetry": 0.31, "Vzz_axis": "towards a neighbouring S", "isotope": "17O", "quadrupole_coupling_size_MHz": 7.97, "highest_NQR_line_MHz": 2.35}, "O3": {"Vzz_1e21_V_per_m2": 14.1, "asymmetry": 0.83, "Vzz_axis": "at 15° to its shortest bond (to S)", "isotope": "17O", "quadrupole_coupling_size_MHz": 8.74, "highest_NQR_line_MHz": 2.38}}}, "structure": {"cell": {"a": 8.281, "b": 5.158, "c": 7.241, "beta": 88.09}, "sites": [["Ag", "2a", 0, 0, 0], ["Pd", "2c", 0, 0, 0.5], ["S", "4i", 0.3614, 0, 0.7185], ["O", "4i", 0.2643, 0, 0.5548], ["O", "4i", 0.2767, 0, 0.8966], ["O", "8j", 0.0286, 0.2629, 0.2872]], "relaxed_in": "r²SCAN", "starting_structure": "a calculated one, made by putting other elements into a structure from the Materials Project or the Crystallography Open Database and relaxing it with the learned potential PET-OMat"}, "ground_state": {"method": "r²SCAN", "program": "dft", "energy_above_hull_meV_per_atom": 0, "magnetic_order": "antiferromagnetic"}, "notes_on_the_results": {"notes": ["In 10²¹ V/m², Vzz comes out as −9.08 (asymmetry 0.05) at Pd. That isn't given as a value, since it's what is left of large parts that cancel, on which our codes have disagreed.", "By Löwdin's projections, O1's p orbital along the axis of Vzz holds 1.45 electrons, and the two across it 1.76 each on average; O2's p orbital along the axis of Vzz holds 1.45 electrons, and the two across it 1.75 each on average; O3's p orbital along the axis of Vzz holds 1.42 electrons, and the two across it 1.77 each on average. These counts move charge from anions to cations, so they compare only between sites with like neighbours, and to about 0.03 electron. In our tests such counts followed large changes of a gradient, but not always those of about 10%.", "Where the asymmetry is near 1, Vzz's sign and axis say little.", "The remaining notes are on the crystal's structure and ground state.", "Without a U, the gap in r²SCAN of a compound with moments on an open d shell can be several times too narrow."]}, "run_times": {"this_property": ["r²SCAN single point with electric field gradients (24 atoms, 288 k-points, spin-polarised): 65 s on 16 vCPUs (AMD EPYC).", "r²SCAN single point (24 atoms, 288 k-points, spin-polarised): 77 s on 16 vCPUs (AMD EPYC).", "Together these used 38 vCPU-minutes."]}}